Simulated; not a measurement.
{"formula": "Ni8Ge2As", "space_group": "C2/m", "property": "plasma frequency and Fermi velocity", "method": {"name": "r²SCAN", "program": "The DFT code and BoltzTraP2 26.3.1", "known_error": "In our tests on 28 metals, its plasma frequencies missed the measured ones by 13% in the median and were mostly too high, most of all in the magnets Fe and FeSn, at 1.7 and 2.6 times the measured."}, "notes": ["BoltzTraP2 interpolated the bands from 1214 irreducible k-points. The sums over the Fermi surface are at 300 K, without spin–orbit coupling. The plasma frequency is Drude's, unscreened. All electrons are taken to have one mean free path λ, which isn't calculated. Correlations that make electrons heavier are left out."], "structure": {"cell": {"a": 12.89, "b": 3.814, "c": 5.563, "beta": 111.56}, "sites": [["Ni", "4i", 0.0962, 0, 0.4449], ["Ni", "4i", 0.1667, 0, 0.9311], ["Ni", "4i", 0.3163, 0, 0.7462], ["Ni", "4i", 0.4763, 0, 0.2313], ["Ge", "4i", 0.3142, 0, 0.3257], ["As", "2a", 0, 0, 0]], "relaxed_in": "r²SCAN", "starting_structure": "a calculated one from the Alexandria database"}, "values": {"plasma_frequency_eV": 3.7, "rms_fermi_velocity_1e5_m_per_s": 3.27, "resistivity_times_mean_free_path_1e-16_ohm_m2": 12.5, "lowest_plasma_frequency_eV": 2.92, "highest_plasma_frequency_eV": 4.22, "resistivity_times_mean_free_path_along_best_axis_1e-16_ohm_m2": 10.1, "resistivity_times_mean_free_path_along_worst_axis_1e-16_ohm_m2": 18.3}, "ground_state": {"method": "r²SCAN", "program": "dft", "energy_above_hull_meV_per_atom": 73, "magnetic_order": "none"}, "notes_on_the_results": {"notes": ["The plasma frequency is 4.22 eV along b, 3.85 along c and 2.92 normal to the bc plane, with a root mean square of 3.70. On their own k-mesh, these sums have 0.57 states per eV and atom at the Fermi level.", "The resistivity times λ is 10.1 × 10⁻¹⁶ Ω m² along b, 11.5 along c and 18.3 normal to the bc plane, with a harmonic mean of 12.5."]}, "run_times": {"this_property": ["r²SCAN single point with band energies, 6 runs (11 atoms, 360 k-points): from 13 s (bands at 164 k-points) to 46 s (bands at 607 k-points) on 16 vCPUs, summing to 2.8 min.", "BoltzTraP2, band interpolation and Boltzmann transport, 3 runs (11 atoms, 8 bands): from 7 s (164 irreducible k-points) to 10 s (1,214 irreducible k-points) on 4 vCPUs (AMD EPYC), summing to 24 s.", "Together these used 47 vCPU-minutes."]}}